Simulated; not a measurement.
{"formula": "Bi2SnS4", "space_group": "Pnma", "property": "orbital make-up of the electronic states", "method": {"name": "r²SCAN+rVV10, with Löwdin's projections of the states", "program": "our DFT code", "known_error": "In our tests on 61 crystals, our DFT code and VASP agreed within 0.05 eV on a centre and 1 point on a share nine times in ten, but another choice of orbitals often changes a share by 10 to 60% of itself, and typically moves a centre by 0.1 eV, or by 0.3 for an early metal's d and 0.7 for a metal's p."}, "notes": ["Our DFT code projects the states on free atoms' orbitals, made orthogonal by Löwdin's method, and our own script averages over energy, so counts and shares are approximate.", "A shell's centre is the mean energy of the middle 80% of its filled states, over all its element's atoms, and its marks are the means around their 10% and 90% points. Its count includes its share of the bonds, so a formally empty shell has one too.", "Energies are from the valence-band top, and states are counted down to −17 eV. A shell may have gaps between its marks, so its centre is a mean and needn't be a level. Weight in a distant band can pull a mark far out, and the centre too.", "The shares of the highest filled and the lowest empty state are means over any states that are degenerate with them. Those within 0.3 eV can differ, since a flatter band nearby can outweigh that state.", "The rest of the states lies in shells that aren't named, such as most elements' outer s, or in no orbital, as between the atoms.", "These states are calculated without spin–orbit coupling, which would split Bi 6p and Sn 5p, and could mix or swap the make-up of the band edges.", "The remaining notes are on the crystal's structure and ground state.", "The ground state's band edges weren't searched for again with spin–orbit coupling, so its gap with that may be too wide. The ground state's two gaps alone don't show whether spin–orbit coupling has inverted the bands.", "Without spin–orbit coupling, the gap in r²SCAN+rVV10 of a compound of Pb, Bi or Po can be far wider than the real one, as it is in PbTe and Bi₂Te₃.", "With spin–orbit coupling a gap in r²SCAN+rVV10 is usually too narrow, unless the bands are inverted, so it needn't be nearer the real one than the gap without."], "caution": "The crystal's structure or ground state is in some doubt; see the notes after the results.", "values": {"filled_shells": {"Bi 6s": {"electrons_per_atom": 2.0, "centre_eV": -10.37, "lower_mark_eV": -14.0, "upper_mark_eV": -3.4}, "Bi 6p": {"electrons_per_atom": 2.2, "centre_eV": null, "lower_mark_eV": null, "upper_mark_eV": -2.0}, "Sn 5s": {"electrons_per_atom": 1.9, "centre_eV": -5.28, "lower_mark_eV": -8.9, "upper_mark_eV": -0.6}, "Sn 5p": {"electrons_per_atom": 1.7, "centre_eV": null, "lower_mark_eV": null, "upper_mark_eV": -1.4}, "S 3p": {"electrons_per_atom": 4.7, "centre_eV": -2.72, "lower_mark_eV": -5.7, "upper_mark_eV": -0.9}}, "shares_within_0.3_eV_of_the_valence_band_top_percent": {"S 3p": 65, "Sn 5s": 19, "Bi 6s": 6, "Sn 5p": 4, "Bi 6p": 4, "the rest": 3}, "shares_within_0.3_eV_of_the_conduction_band_bottom_percent": {"Bi 6p": 55, "S 3p": 13, "Sn 5p": 11, "Bi 6s": 1, "the rest": 19}, "shares_of_the_highest_filled_state_percent": {"S 3p": 65, "Sn 5s": 22, "Bi 6s": 6, "Sn 5p": 3, "Bi 6p": 2, "the rest": 3}, "shares_of_the_lowest_empty_state_percent": {"Bi 6p": 60, "Sn 5p": 12, "S 3p": 7, "Bi 6s": 1, "the rest": 21}}, "structure": {"cell": {"a": 11.884, "b": 4.042, "c": 14.425}, "sites": [["Bi", "4c", 0.0694, 0.25, 0.1069], ["Bi", "4c", 0.0949, 0.25, 0.5977], ["Sn", "4c", 0.2345, 0.25, 0.8428], ["S", "4c", 0.0221, 0.25, 0.7872], ["S", "4c", 0.0548, 0.25, 0.4069], ["S", "4c", 0.2614, 0.25, 0.2058], ["S", "4c", 0.3441, 0.25, 0.4839]], "relaxed_in": "r²SCAN+rVV10", "starting_structure": "a guess, made by putting other elements into another crystal's structure, and relaxing or resizing it with learned potentials"}, "ground_state": {"method": "r²SCAN+rVV10", "program": "our DFT code", "energy_above_hull_meV_per_atom": 21, "magnetic_order": "none"}, "notes_on_the_results": {"notes": ["Part of Bi 6p lies far down, among the s bands, which pull its lower mark down to −12.5 eV, and can pull its centre too, which comes out at −4.65 eV, so neither is given as a value.", "Part of Sn 5p lies far down, among the s bands, which pull its lower mark down to −13.1 eV, and can pull its centre too, which comes out at −4.45 eV, so neither is given as a value.", "The remaining notes are on the crystal's structure and ground state.", "Learned potentials relaxed some other structures of this formula and put them higher, and DFT didn't calculate them, so one may still be lower."]}, "run_times": {"this_property": ["Our DFT code, r²SCAN+rVV10 single point with density of states (28 atoms, 63 k-points, 280-point k-mesh for the density of states): 84 s on 16 vCPUs (AMD EPYC)."]}}